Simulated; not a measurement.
{"subject": "a clean grain boundary", "material": "Al (fcc)", "boundary": "Σ99 (557)[1-10] symmetric tilt boundary", "method": "Plane-wave PAW DFT in our DFT code, at 0 K, without vibrations or spin–orbit coupling. The cell is a periodic bicrystal of 70 atoms, with two equivalent boundaries about 14 Å apart. r²SCAN relaxed its atoms (to 0.01 eV/Å, from a shaken start in place of the program's test for saddles) and its third vector, with the other two held at r²SCAN's bulk lattice. The boundary's energy is the bicrystal's excess over the perfect crystal, on the same k-points in the plane. The work of separation is the energy to part one boundary into two faces in the same repeat, so it has no plastic work and no larger reconstruction. The faces are as the cut leaves them, and may keep part of the boundary. r²SCAN relaxed the faces on a coarser mesh, and their energy is on the bicrystal's. The values in PBEsol and RPBE are single points on r²SCAN's structures, scaled evenly to each method's own bulk volume. The bicrystal's mesh has 192 k-points, a Gaussian smearing of 0.15 eV is extrapolated to none, and the smooth cutoff's middle is 450 eV in r²SCAN, 450 eV in PBEsol and 450 eV in RPBE. The search for lower electronic states was on for these energies.", "search": "Potentials only proposed the structures. 925 trials, many with annealing, varied the grains' slide and the boundary's number of atoms, in repeats of up to 2 coincidence cells. Most ran on the learned potential NEP89, and the learned potential PET-MAD ranked the best. The first two searches, which were independent, ended on the same energy. r²SCAN relaxed 6 candidates, and this is the lowest that ended soundly, or the simplest within 0.003 J/m² plus 0.7% of it. The cut is the weakest that the potential found among 49 flat and wavy ones, with the two weakest compared in r²SCAN.", "lab_check": "This sort missed its lab check, of clean boundaries in metals. The median of three of our higher-energy boundaries stood for a polycrystal. The energies were measured hot, and ours are at 0 K. Works of separation are unchecked.", "our_tests": "These are of samples from all our crystals. Of 62 boundaries searched again, about three times as long and from other seeds, 4 fell by 3 to 5% in energy and no other by over 1%. In 30, grains 1.7 times as thick changed the energy by 1.3% on average (at most 6.5%), and the excess volume by 0.03 Å (10% of its mean). Relaxing 13 again, with no symmetry and the program's own tolerances and test for saddles, left 12 within 0.5%, while one grain of the other transformed. On six, VASP's r²SCAN was within 3% of our DFT code's in the work of separation, and in the energy within 4%, or 0.003 J/m² for a twin of 0.02.", "geometry": {"relation": "The upper grain is the lower one turned by 180° about the boundary's normal.", "disorientation_deg": 62.6, "lower_grain's_directions": {"x": "[1-10]", "y": "[7 7 -10]"}, "r²SCAN_lattice_constants_A": [3.995, 3.995, 3.995], "in_series": ["symmetric tilt about [1-10], at 90.6° (the tilt angle, which is 0° on (001))"]}, "boundary_energy_J_m2": {"r²SCAN": 0.527, "PBEsol": 0.446, "RPBE": 0.397}, "work_of_separation_J_m2": {"r²SCAN": 1.52, "PBEsol": 1.67, "RPBE": 1.24}, "agreement": "The methods agree on the sign of the boundary's energy, and span 25% of r²SCAN's value. The methods agree on the sign of the work of separation, and span 28% of r²SCAN's value.", "r²SCAN_form": {"about": "A bond joins atoms within 3.41 Å. An atom is disturbed if its nearest shells, of twelve or more atoms, lie, as a root mean square, over a tenth of the shortest bond from their places in either grain. A hole's radius is the distance from its middle to the nearest nucleus. Counts are for one boundary.", "excess_volume_A3_per_A2": 0.33, "repeat_in_coincidence_cells": 1, "repeat's_area_A2": 39.7, "the_boundary's_plane_is": "no mirror or glide plane", "disturbed_atoms_per_nm2": 30.2, "net_bonds_missing_per_nm2": 7.6, "bonds_cut_in_separation_per_nm2": 40.3, "shortest_distances_A": {"bicrystal": {"Al–Al": 2.67}, "bulk": {"Al–Al": 2.82}}, "roomiest_hole's_radius_A": {"bicrystal": 2.28, "bulk": 2.0}}, "r²SCAN_sites": {"about": "The 12 most disturbed of the boundary's unlike sites, and then the bulk's.", "columns": ["element", "height_over_the_boundary_A", "in_each_repeat", "bonds", "shortest_bond_A", "mean_bond_A", "voronoi_volume_A3"], "rows": [["Al", 0.45, 1, 10, 2.73, 2.77, 16.6], ["Al", -1.94, 1, 12, 2.73, 2.85, 16.4], ["Al", 1.36, 1, 11, 2.67, 2.78, 15.7], ["Al", -1.57, 1, 11, 2.73, 2.81, 16.6], ["Al", -0.69, 1, 11, 2.67, 2.8, 16.0], ["Al", 1.63, 1, 12, 2.77, 2.89, 17.0], ["Al", 2.21, 1, 11, 2.74, 2.87, 17.8], ["Al", -2.45, 1, 11, 2.68, 2.84, 17.0], ["Al", 1.59, 1, 12, 2.75, 2.84, 16.1], ["Al", 0.43, 1, 13, 2.82, 2.98, 18.1], ["Al", -0.84, 1, 12, 2.82, 2.95, 18.4], ["Al", -0.75, 1, 12, 2.81, 2.84, 16.2], ["Al", "bulk", null, 12, 2.82, 2.82, 15.9]]}, "r²SCAN_other_forms": [{"repeat_in_coincidence_cells": 1, "boundary_energy_J_m2": 0.621, "excess_volume_A3_per_A2": 0.34}, {"repeat_in_coincidence_cells": 2, "boundary_energy_J_m2": 0.622, "excess_volume_A3_per_A2": 0.41}], "r²SCAN_structure": {"about": "The relaxed bicrystal, in Cartesian Å. One boundary lies at z = 14.38, and the other at about 0.", "cell": [[2.825, 0.0, 0.0], [1.412, 14.052, 0.0], [0.0, 0.0, 28.759]], "atoms": ["Al 1.41 6.21 0.43", "Al 2.82 8.66 0.45", "Al 2.82 3.95 1.36", "Al 1.41 1.46 1.59", "Al 1.41 13.08 1.63", "Al 2.82 10.76 2.21", "Al 1.41 8.31 2.75", "Al 2.82 5.96 3.15", "Al 1.41 3.51 3.67", "Al 2.82 1.09 3.96", "Al 2.82 12.76 4.21", "Al 1.41 10.34 4.67", "Al 2.82 7.93 5.16", "Al 1.41 5.52 5.58", "Al 2.82 3.08 6.03", "Al 1.41 0.67 6.37", "Al 1.41 12.33 6.66", "Al 2.82 9.92 7.11", "Al 1.41 7.50 7.56", "Al 2.82 5.07 8.00", "Al 1.41 2.66 8.44", "Al 2.82 0.26 8.79", "Al 2.82 11.93 9.08", "Al 1.41 9.48 9.52", "Al 2.82 7.06 9.97", "Al 1.41 4.66 10.42", "Al 2.82 2.24 10.89", "Al 2.82 13.94 11.24", "Al 1.41 11.51 11.42", "Al 2.82 9.03 11.93", "Al 1.41 6.71 12.43", "Al 2.82 4.21 12.81", "Al 1.41 1.88 13.54", "Al 1.41 13.48 13.63", "Al 2.82 11.05 13.69", "Al 2.82 7.85 14.81", "Al 1.41 5.39 14.82", "Al 1.41 10.10 15.74", "Al 2.82 12.59 15.97", "Al 2.82 0.98 16.01", "Al 1.41 3.29 16.59", "Al 2.82 5.74 17.13", "Al 1.41 8.09 17.53", "Al 2.82 10.54 18.05", "Al 1.41 12.97 18.34", "Al 1.41 1.29 18.59", "Al 2.82 3.71 19.05", "Al 1.41 6.12 19.54", "Al 2.82 8.54 19.96", "Al 1.41 10.97 20.41", "Al 2.82 13.38 20.75", "Al 2.82 1.72 21.04", "Al 1.41 4.13 21.48", "Al 2.82 6.56 21.94", "Al 1.41 8.98 22.38", "Al 2.82 11.39 22.82", "Al 1.41 13.79 23.17", "Al 1.41 2.13 23.46", "Al 2.82 4.57 23.90", "Al 1.41 7.00 24.35", "Al 2.82 9.39 24.80", "Al 1.41 11.81 25.26", "Al 1.41 0.11 25.62", "Al 2.82 2.54 25.80", "Al 1.41 5.02 26.31", "Al 2.82 7.34 26.81", "Al 1.41 9.84 27.19", "Al 2.82 12.17 27.92", "Al 2.82 0.57 28.01", "Al 1.41 3.00 28.07"]}, "run_times": ["search for the boundary's low forms, on the learned potential NEP89 (in LAMMPS) and the learned potential PET-MAD, 2 runs: 255 to 264 s each on 16 vCPUs (AMD EPYC).", "r²SCAN relaxation of the bulk, in our DFT code (1 atoms): 8 s on 16 vCPUs (AMD EPYC).", "r²SCAN relaxation of one form of the boundary, with single points of it and of the perfect crystal, in our DFT code, 5 runs (66 to 70 atoms): 111 to 158 s each on 16 vCPUs (AMD EPYC, Intel Xeon).", "r²SCAN relaxation of one form of the boundary, with single points of it and of the perfect crystal, in our DFT code (138 atoms): 226 s on 32 vCPUs (Intel Xeon).", "r²SCAN single points of the bicrystal and the perfect crystal, in our DFT code, 2 runs (70 atoms): 204 to 426 s each on 16 vCPUs (AMD EPYC, Intel Xeon).", "search for the weakest cut, on the learned potential PET-MAD (70 atoms): 36 s on 16 vCPUs (AMD EPYC).", "r²SCAN relaxation and single point of the cleaved cell, in our DFT code, 2 runs (70 atoms): 386 to 552 s each on 16 vCPUs (AMD EPYC, Intel Xeon).", "PBEsol relaxation of the bulk, in our DFT code (1 atoms): 8 s on 16 vCPUs (AMD EPYC).", "PBEsol single points of the bicrystal and the perfect crystal, in our DFT code (70 atoms): 108 s on 16 vCPUs (AMD EPYC).", "PBEsol single point of the cleaved cell, in our DFT code (70 atoms): 337 s on 16 vCPUs (Intel Xeon).", "RPBE relaxation of the bulk, in our DFT code (1 atoms): 9 s on 16 vCPUs (AMD EPYC).", "RPBE single points of the bicrystal and the perfect crystal, in our DFT code (70 atoms): 306 s on 16 vCPUs (Intel Xeon).", "RPBE single point of the cleaved cell, in our DFT code (70 atoms): 143 s on 16 vCPUs (AMD EPYC).", "r²SCAN single points of the bicrystal and the perfect crystal, in our DFT code (138 atoms): 227 s on 32 vCPUs (Intel Xeon)."]}